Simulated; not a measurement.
{"formula": "HfZrCoRh", "space_group": "F-43m", "property": "magnetic ground state among collinear orders", "method": {"name": "r²SCAN", "program": "dft", "known_error": "On metals of V to Ni other than oxides and halides in our tests, it told rightly whether a magnet has a net moment or is an antiferromagnet in 82 of 96, made strong magnets' net moments 14% too large on average, and gave moments to 13 of 22 that have no magnetic order. Its competing phases and elements may have used any of our builds. Put on one zero, their energies agreed within 0.13 meV per atom in nine of ten, but about one magnetic run in fifty ended in another state."}, "notes": ["The moments are spins alone, and a site's is that within a sphere whose radius is about 0.4 of its atom's shortest bond.", "The values with spin–orbit coupling rest on a further run, with no atom moved and the spins started along c. All the others leave it out.", "The polarisation is averaged over about 0.1 eV.", "Moments that are too large can reverse the polarisation's sign, as they do in iron.", "r²SCAN puts the magnetic metals Cr, Fe and Co too low in energy beside many of their compounds, so one that has been made can seem unstable, most of all where that element is among its competing phases.", "In our tests r²SCAN made most magnetic metals' net moments too large, a few by over half. A weak moment can be several times too large, and even a large one may not be real."], "caution": "Some of these results are doubtful; see the notes after them.", "values": {"magnetic_order": "ferromagnetic", "kind_of_order_is_decided_in_this_method": false, "net_moment_μB_per_formula_unit": 1.68, "magnetisation_T": 0.29, "site_moments_μB": {"Hf": -0.06, "Co": 1.63, "Rh": 0.35}, "spin_polarisation_at_fermi_level_percent": 24, "with_spin_orbit": {"sizes_of_spin_moments_μB": {"Co": 1.63, "Rh": 0.35}, "net_spin_moment_μB_per_formula_unit": 1.7}, "without_it_on_the_same_k_points": {"sizes_of_spin_moments_μB": {"Co": 1.63, "Rh": 0.35}, "net_spin_moment_μB_per_formula_unit": 1.7}, "list_of_orders": [{"order": "spins opposed in half of the Co–Co pairs at 4.58 Å and 2/3 at 6.48 Å", "energy_meV_per_magnetic_atom": -0.3}, {"order": "parallel spins", "energy_meV_per_magnetic_atom": 0}, {"order": "spins opposed in 2/3 of the Co–Co pairs at 4.58 Å and 1/3 at 6.48 Å", "energy_meV_per_magnetic_atom": 4.8}, {"order": "spins opposed in half of the Co–Co pairs at 4.58 Å and all at 6.48 Å", "energy_meV_per_magnetic_atom": 5.6}]}, "structure": {"cell": {"a": 6.475}, "sites": [["Hf", "4a", 0, 0, 0], ["Zr", "4b", 0.5, 0.5, 0.5], ["Co", "4c", 0.25, 0.25, 0.25], ["Rh", "4d", 0.75, 0.75, 0.75]], "relaxed_in": "r²SCAN", "starting_structure": "a calculated one from the Alexandria database"}, "ground_state": {"method": "r²SCAN", "program": "dft", "energy_above_hull_meV_per_atom": 70}, "notes_on_the_results": {"notes": ["By their coarse meshes of k-points, the list's energies can be several meV off.", "The magnetic order is undecided, since the lowest states are too close to rank with confidence. One of them has opposed spins and no net moment, and the values are for another.", "This is the lowest state found from seven collinear starts. The list's distances and energies, per Co, are from rougher runs with fewer k-points, on the structure relaxed from parallel spins. With the two compared states relaxed and with the full k-points, the best other state (spins opposed in 2/3 of the pairs at 4.58 Å and 1/3 at 6.48 Å) lies 1.1 meV per Co higher. The best other state turns over less often than the simplest orders do, as with two layers up and two down, or unevenly, as with one spin in four. Against parallel spins, the lowest of the simplest lies at +16.5 meV per Co with the full k-points. The list leaves out further states, from +42 up.", "By our own fit to the orders' energies, the couplings compete. So a non-collinear order, which this search leaves out, is likely to be lower."]}}